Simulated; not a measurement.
{"formula": "NiNb2O6", "space_group": "Pbcn", "property": "a calculation that gave no result", "of": {"calculation": "magnetocrystalline anisotropy", "settings": {"functional": "r2SCAN", "self-consistent": false}}, "method": {"name": "magnetocrystalline anisotropy, for the crystal as relaxed in r²SCAN+U (U = 2.4 eV on Ni)", "program": "dft"}, "notes": ["The remaining notes are on the crystal's structure and ground state.", "In our tests on oxides of divalent Mn or Ni, the gap in r²SCAN with a U was mostly too narrow, by up to 1.8 eV.", "r²SCAN+U can choose the wrong magnetic order, or give one to a crystal that really has none."], "caution": "The crystal's structure or ground state is in some doubt; see the notes after the results.", "structure": {"cell": {"a": 14.083, "b": 5.701, "c": 5.021}, "sites": [["Ni", "4c", 0, 0.1545, 0.25], ["Nb", "8d", 0.1588, 0.3174, 0.7456], ["O", "8d", 0.0787, 0.1156, 0.9108], ["O", "8d", 0.0945, 0.3929, 0.4213], ["O", "8d", 0.2442, 0.3763, 0.0751]], "relaxed_in": "r²SCAN+U (U = 2.4 eV on Ni)", "starting_structure": "a measured one from the Crystallography Open Database"}, "ground_state": {"method": "r²SCAN+U", "program": "dft", "energy_above_hull_meV_per_atom": 0, "magnetic_order": "ferromagnetic", "kind_of_order_is_decided_in_this_method": false}, "notes_on_the_results": {"notes": ["The anisotropy is not settled, since the spins' response to spin–orbit coupling comes out unstable. An unstable response may be the method's fault, or the calculated collinear order may be no minimum.", "The remaining notes are on the crystal's structure and ground state.", "The magnetic order is undecided, since the lowest states are too close to rank with confidence.", "The gap depends on the order: in r²SCAN+U and on the same k-points, another state, with opposed spins and no net moment, has a gap that is 0.15 eV wider."]}, "run_times": {"this_calculation": ["r²SCAN single point with force-theorem magnetic anisotropy, stopped by an error, 3 runs (36 atoms, 30 k-points, spin-polarised): 81 s to 2.2 min each on 16 vCPUs (AMD EPYC), summing to 5.1 min."]}}